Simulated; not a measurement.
{"reaction": "[MoOF(OH)₂(H₂O)₂] + e⁻ ⇌ [MoF(OH)₄(H₂O)]⁻", "what": "Reduction of Mo(V) with 1 × fluoride, at a net charge of 0, to Mo(IV), with no proton", "ligand": {"name": "fluoride", "as_a_neutral_molecule": "HF", "SMILES_without_its_movable_protons,_and_with_its_donors_numbered": "[F-:1]"}, "about": "An equilibrium in water at 25 °C and infinite dilution, of the sort that decides what wet etches, cleans and polishes dissolve and keep in solution. A complex here has one central atom, and is given in its lowest form found, with whatever number of bound waters that has. Ions and ligands are crossed to fill series, so many of these species would really precipitate, polymerise or react further, or form too slowly to be seen, and none of that is considered.", "series": ["Reduction of M(V) with 1 × fluoride, at a net charge of 0, to M(IV), with no proton", "Reduction of Mo(V) with 1 × L, at a net charge of 0, to Mo(IV), with no proton", "Reduction of Mo(V) with n × fluoride, at a net charge of 0, to Mo(IV), with no proton", "Reduction of Mo(V) with 1 × fluoride, at a net charge of q, to Mo(IV), with no proton"], "method": {"solvent": "There are two models of the water, both inside a continuum. The fuller one gives each solute 12 explicit outer waters, beyond any that are bound to its centre. The other has no outer waters. The continuum has no hydrogen bonds, and hydrates small or highly charged ions too weakly, so without outer waters a reaction that neutralises charge is often too favourable by many powers of ten.", "structures": "The learned potential OrbMol-v2, with a cheap continuum and corrections from DFT, searched the number of bound waters, the donors, the protons' places, the shape and the conformation. The lowest forms were then relaxed in B3LYP-D4 by PySCF, in C-PCM water with SMD's radii, with def2-SVP on H to F, def2-TZVP on heavier atoms (less the main groups' f functions), and diffuse functions on N, chalcogens and halogens. They were ranked by their free energy in ωB97M-V, the main method, less 8 kJ/mol for each bound water, which is our estimate of its gain from outer waters. The lowest was given outer waters, as were any close second and any likely form with one or two more bound waters, which may last only among outer ones. The lowest of those was then taken, by that method and the potential's vibrations, or by DFT's own where those were in doubt. It's used in every method. The model with no outer waters uses the form from which that cluster was begun, which needn't be its own lowest. Except under its clusters, a species is described below as it is with no outer waters.", "outer_waters": "The learned potential searched about 250 arrangements of the outer waters on that form, and B3LYP-D4 relaxed the whole of the likeliest cluster in which the solute keeps its protons and ligands. Its vibrations are from one-sided differences of DFT's forces, less the potential's estimate of their anharmonic error. A solute X has the chemical potential of X(H₂O)₁₂, less that of (H₂O)₁₂ at a twelfth of the liquid's concentration. One minimum so stands for the liquid's many arrangements. Bound waters may come off as it relaxes, which leaves more than 12 outer ones, and those further ones are subtracted at water's own chemical potential. The solute's conformation isn't searched again among the waters, so it may keep an inner hydrogen bond that they would really open. A free ligand, or an ion with only water's ligands, usually has the mean of two or three independent searches. Any CCSD(T) value with outer waters is ωB97M-V's, plus what CCSD(T) changes in the reaction without them, in which each proton is for this counted as H₃O⁺ less H₂O. There is none if a species has another form among the waters.", "free_energies": "All methods share the terms for nuclear motion: a rigid rotor with B3LYP-D4's unscaled harmonic vibrations, from differences of its forces, with Grimme's free-rotor entropy for modes under about 100 cm⁻¹. Small imaginary wavenumbers, which waters' nearly free turns often give, count as real. The terms include the spin's multiplicity and the symmetry number, which for a complex and its clusters is that of its donors on the nearest ideal polyhedron, halved if it's chiral and its ligand isn't. A linear complex has the whole molecule's, if that is larger. Other forms, conformers and orbital degeneracy aren't counted. Solutes are at 1 mol/L, and water is the pure liquid.", "stand_ins": "So it searched again, with a closed-shell element standing in for the centre, for the outer waters of [MoOF(OH)₂(H₂O)₂], and for the forms and outer waters of [MoF(OH)₄(H₂O)]⁻. DFT relaxed both results with the real element, and the second was taken if it was clearly lower or a new form.", "energies": "Final energies are single points by PySCF, in the def2-TZVPD basis with density fitting, in SMD's continuum of water at 25 °C, with SMD18's radii for Br and I and at least 2 Å for each metal. Elements past Kr have def2's scalar-relativistic core potentials, and there is no other relativity, no spin–orbit coupling and no counterpoise correction. The second continuum is C-PCM, with 1.2 times the van der Waals radii (1.32 Å for H, and at least 2.4 Å for metals) and no surface tensions. The values in a vacuum are on the same structures. There most ions with two or more negative charges don't bind their last electrons, which only the basis holds in. Open shells are unrestricted. Several fillings of the centre's open shell were tried where its levels lie close.", "water": "With outer waters, a water molecule's chemical potential is the step from (H₂O)₁₂ to (H₂O)₁₃, by the means of about 16 searches of each. Without them, it's that of one molecule in the continuum, at 55.34 mol/L.", "protons": "With outer waters, the proton's chemical potential is calculated, as the step from (H₂O)₁₂ to H⁺(H₂O)₁₂. Without them it isn't calculated: its hydration free energy is −1112.5 kJ/mol, which Tissandier and colleagues derived from measurements (as given by Kelly, Cramer and Truhlar, J. Phys. Chem. B 111, 408).", "electrons": "The electron is at the standard hydrogen electrode, with H₂ gas at 1 bar calculated in the same method.", "properties": "Charges, spins and Wiberg's bond orders are of ωB97M-V's orbitals in SMD, in intrinsic atomic orbitals that are built on the free atoms' Hartree–Fock orbitals. The frontier levels are that calculation's too, where the lowest empty one is often a diffuse state, and the dipole is about the centre of mass.", "tests": "Of 464 species that were searched again with twice the starts, 13 came out over 14 kJ/mol lower with outer waters, which is 2.5 powers of ten in a constant, and 13 as much higher. The largest fall was 25 kJ/mol. Of 925 searches of outer waters on ions that had several, 1 ended over 25 kJ/mol above their middle one, or the lower of two. Such a stray is left out, but wouldn't be noticed in a complex with a ligand, which nearly always has only one. In 189 reactions with no outer waters, ωB97M-V/def2-QZVPPD was 2.9 kJ/mol from the main method on average (4.2% of their free energies' mean size). In 189 reactions with no outer waters, ωB97M-V by Psi4 was 0.9 kJ/mol from the main method on average (1.3% of their free energies' mean size).", "runs": "The runs below include those on rival forms, whose warnings needn't apply to the forms that are used."}, "results": [{"model": "with 12 outer waters", "equation": "[MoOF(OH)₂(H₂O)₂] + e⁻ ⇌ [MoF(OH)₄(H₂O)]⁻", "known_error": "Against 76 potentials that were measured, or follow from measured constants, ωB97M-V's values with 12 outer waters were 0.20 V off on average (34% of their mean size), with a mean error of +0.12. The other methods' average misses were: PBE0-D3(BJ) 0.19, r²SCAN-D4 0.31, CCSD(T) 0.08 (on 12). Between like-charged cases that differ only in the ion or the ligand, the 104 changes were off by 35% of their measured mean size, and 96% of the 83 of 0.2 V or more had the right sign. Within one oxidation state, the 46 changes were off by 14% of their measured mean size, and 100% of the 35 of 0.2 V or more had the right sign. The check of ωB97M-V, whose marks were 0.3 V, 50% and 85%, was passed. For the 5 with this case's charges, the mean error was +0.05, with a standard deviation of 0.33. Too few have this ion or this ligand to give an error for those.", "scatter": "Independent searches of one solute's outer waters scatter by about 6 kJ/mol, which here is a standard deviation of about 0.08 in the value.", "standard potential against the hydrogen electrode, in V": {"ωB97M-V": -0.64, "PBE0-D3(BJ)": -0.68, "r²SCAN-D4": -0.92}, "agreement": "The 3 methods agree in sign, and span 0.28, or 44% of ωB97M-V's value. They share the structures and the model of the water, whose errors aren't in that spread."}, {"model": "with no outer waters", "equation": "[MoOF(OH)₂(H₂O)₂] + e⁻ ⇌ [MoF(OH)₄(H₂O)]⁻", "known_error": "Against 76 potentials that were measured, or follow from measured constants, ωB97M-V's values with no outer waters were 0.47 V off on average (83% of their mean size), with a mean error of +0.43. The other methods' average misses were: PBE0-D3(BJ) 0.36, r²SCAN-D4 0.27, LC-ωPBE-D3(BJ) 0.44, CCSD(T) 0.29 (on 12). Between like-charged cases that differ only in the ion or the ligand, the 104 changes were off by 29% of their measured mean size, and 99% of the 83 of 0.2 V or more had the right sign. Within one oxidation state, the 46 changes were off by 18% of their measured mean size, and 100% of the 35 of 0.2 V or more had the right sign. The check of ωB97M-V, whose marks were 0.3 V, 50% and 85%, was missed. For the 5 with this case's charges, the mean error was +0.32, with a standard deviation of 0.23. Too few have this ion or this ligand to give an error for those.", "standard potential against the hydrogen electrode, in V": {"ωB97M-V": -0.6, "PBE0-D3(BJ)": -0.85, "r²SCAN-D4": -1.06, "LC-ωPBE-D3(BJ)": -0.71}, "agreement": "The 4 methods agree in sign, and span 0.46, or 77% of ωB97M-V's value. They share the structures and the model of the water, whose errors aren't in that spread.", "in_another_continuum": {"ωB97M-V in C-PCM": -0.62}}], "free_energy's_parts_kJ_per_mol, with H₂ as the reductant": {"ωB97M-V energy in a vacuum": 1395.6, "ωB97M-V SMD solvation": -201.8, "the protons' cited hydration": -1112.5, "B3LYP-D4 nuclear motion, with spin and symmetry": -23.2, "total with no outer waters": 58.1, "ωB97M-V change to the model with outer waters": 3.3, "total with 12 outer waters": 61.4}, "species": [{"species": "[MoOF(OH)₂(H₂O)₂]", "spin": "doublet", "spins_tried": ["doublet"], "ωB97M-V_⟨S²⟩": 0.756, "coordination_number": 6, "shape": "distorted octahedral", "opposite_each_other": ["F and OH", "H₂O and O", "H₂O and OH"], "bonds_to_the_centre": [{"donor": "F", "B3LYP-D4_lengths_Å": [1.97], "ωB97M-V_bond_orders": [0.52]}, {"donor": "O", "B3LYP-D4_lengths_Å": [1.686], "ωB97M-V_bond_orders": [1.86]}, {"donor": "OH", "B3LYP-D4_lengths_Å": [1.93, 1.943], "ωB97M-V_bond_orders": [0.77, 0.73]}, {"donor": "H₂O", "B3LYP-D4_lengths_Å": [2.208, 2.416], "ωB97M-V_bond_orders": [0.27, 0.16]}], "ωB97M-V_charges_e": {"Mo": 1.83, "F": -0.63, "OH, on average": -0.46, "H₂O, on average": 0.14, "O": -0.58}, "ωB97M-V_spin_on_the_centre": 0.97, "most_positive_proton": {"on": "O", "ωB97M-V_charge_e": 0.444, "B3LYP-D4_bond_length_Å": 0.973}, "ωB97M-V_levels_eV": {"highest filled": -8.904, "lowest empty": 0.16}, "ωB97M-V_dipole_D": 11.26, "ωB97M-V_SMD_solvation_energy_kJ_per_mol": -158.9, "B3LYP-D4_zero_point_energy_kJ_per_mol": 211.9, "symmetry_number": 0.5, "searched": {"relaxations by the learned potential": 132, "constitutions ranked by DFT": 8, "forms that DFT began to relax": 7}, "other_forms": [{"form": "[MoOF(OH)₂(H₂O)]", "spin": "doublet", "shape": "trigonal bipyramidal", "donors": {"F": 1, "O": 1, "OH": 2, "H₂O": 1}, "free_energy_above_it_with_no_outer_waters_kJ_per_mol": {"ωB97M-V": 7.3, "PBE0-D3(BJ)": 3.2, "r²SCAN-D4": 10.3, "LC-ωPBE-D3(BJ)": 4.4}}], "B3LYP-D4_harmonic_wavenumbers_cm⁻¹": "58 99 109 135 154 181 183 214 240 248 277 284 295 344 358 381 465 507 543 577 616 670 744 975 1002 1567 1580 3721 3754 3756 3762 3794 3834", "B3LYP-D4_atoms_Å": "Mo 0.000 0.000 0.000; F 1.905 -0.480 -0.152; O -1.443 1.198 0.507; O 0.145 0.773 -1.762; O 1.240 1.939 0.733; O 0.201 -0.356 2.170; O -0.748 -1.488 -0.265; H -1.771 1.841 -0.142; H -0.617 1.278 -2.090; H 0.815 2.478 1.419; H 2.135 1.753 1.062; H 1.101 -0.419 2.534; H -0.285 0.253 2.753", "its_clusters_with_outer_waters": [{"hydrogen_bonds_given_to_the_outer_waters": 6, "hydrogen_bonds_taken_from_them": 4, "ωB97M-V_charge_on_them_e": 0.17, "B3LYP-D4_bonds_to_the_centre_Å": {"F": [1.987], "O": [1.685], "OH": [1.934, 1.981], "H₂O": [2.127, 2.416]}, "ωB97M-V_chemical_potential_less_that_with_no_outer_waters_kJ_per_mol": -16.6}], "the_first_cluster's_B3LYP-D4_atoms_Å": "Mo 0.000 0.000 0.000; F 1.277 -1.214 -0.918; O -0.626 1.718 0.763; O -0.637 0.517 -1.751; O 1.792 1.497 -0.619; O 1.248 -0.278 1.699; O -1.177 -1.082 0.530; H -0.604 2.469 0.128; H -1.428 1.118 -1.805; H 1.347 2.336 -0.879; H 2.391 1.773 0.114; H 2.257 -0.287 1.666; H 0.961 0.011 2.611; O -4.170 3.023 0.026; H -3.743 2.664 0.840; H -4.155 3.985 0.142; O 3.974 -1.111 -0.975; H 2.993 -1.133 -1.039; H 4.249 -0.431 -1.610; O 0.664 1.448 -3.917; H 0.268 1.032 -3.105; H 1.585 1.632 -3.676; O 0.170 3.722 -0.996; H -0.196 3.855 -1.904; H 0.442 4.595 -0.679; O -2.217 -0.094 3.967; H -2.524 0.632 3.370; H -2.723 0.020 4.786; O -2.787 2.113 -2.192; H -2.298 2.833 -2.640; H -3.233 2.514 -1.409; O -2.813 1.969 2.229; H -2.661 2.749 2.785; H -1.974 1.871 1.693; O 0.894 2.859 2.760; H 0.345 2.490 2.024; H 0.822 2.159 3.441; O 3.866 -0.199 1.625; H 3.886 0.783 1.604; H 4.032 -0.483 0.693; O 3.270 2.483 1.520; H 3.739 3.320 1.388; H 2.451 2.695 2.046; O 0.425 0.454 4.124; H -0.544 0.231 4.159; H 0.842 -0.022 4.858; O -0.857 3.680 -3.519; H -0.782 4.376 -4.189; H -0.276 2.934 -3.818"}, {"species": "[MoF(OH)₄(H₂O)]⁻", "spin": "triplet", "spins_tried": ["triplet", "singlet"], "ωB97M-V_⟨S²⟩": 2.009, "coordination_number": 6, "shape": "distorted octahedral", "opposite_each_other": ["F and OH", "H₂O and OH", "OH and OH"], "bonds_to_the_centre": [{"donor": "F", "B3LYP-D4_lengths_Å": [2.05], "ωB97M-V_bond_orders": [0.43]}, {"donor": "OH", "B3LYP-D4_lengths_Å": [1.929, 1.976, 1.977, 2.052], "ωB97M-V_bond_orders": [0.82, 0.7, 0.7, 0.55]}, {"donor": "H₂O", "B3LYP-D4_lengths_Å": [2.337], "ωB97M-V_bond_orders": [0.21]}], "ωB97M-V_charges_e": {"Mo": 1.71, "F": -0.72, "H₂O": 0.13, "OH, on average": -0.53}, "ωB97M-V_spin_on_the_centre": 1.86, "most_positive_proton": {"on": "O", "ωB97M-V_charge_e": 0.428, "B3LYP-D4_bond_length_Å": 0.971}, "ωB97M-V_levels_eV": {"highest filled": -7.557, "lowest empty": 0.728}, "ωB97M-V_dipole_D": 11.29, "ωB97M-V_SMD_solvation_energy_kJ_per_mol": -360.7, "B3LYP-D4_zero_point_energy_kJ_per_mol": 204.0, "symmetry_number": 1, "searched": {"relaxations by the learned potential": 528, "constitutions ranked by DFT": 25, "forms that DFT began to relax": 25}, "other_forms": [{"form": "[MoF(OH)₄]⁻", "spin": "triplet", "shape": "trigonal bipyramidal", "donors": {"F": 1, "OH": 4}, "free_energy_above_it_with_no_outer_waters_kJ_per_mol": {"ωB97M-V": -11.8, "PBE0-D3(BJ)": -18.4, "r²SCAN-D4": -11.9, "LC-ωPBE-D3(BJ)": -15.1}}, {"form": "[MoOF(OH)₂(H₂O)]⁻", "spin": "singlet", "shape": "trigonal bipyramidal", "donors": {"F": 1, "O": 1, "OH": 2, "H₂O": 1}, "free_energy_above_it_with_no_outer_waters_kJ_per_mol": {"ωB97M-V": 20.1, "PBE0-D3(BJ)": 31.9, "r²SCAN-D4": 49.0, "LC-ωPBE-D3(BJ)": 38.3}}], "B3LYP-D4_harmonic_wavenumbers_cm⁻¹": "74 94 150 155 157 184 201 208 213 215 238 262 366 407 411 436 438 485 520 556 586 618 699 733 736 771 1559 3741 3749 3756 3758 3794 3831", "B3LYP-D4_atoms_Å": "Mo 0.000 0.000 0.000; F -0.983 1.728 -0.499; O 1.896 0.813 -1.097; O 0.941 0.996 1.424; O -1.591 -0.633 0.887; O -0.252 -0.635 -1.855; O 0.953 -1.742 0.517; H 2.671 0.936 -0.524; H 2.195 0.264 -1.840; H 1.572 0.455 1.926; H -1.497 -1.513 1.291; H 0.138 -1.508 -2.019; H 1.899 -1.737 0.311", "forms_compared_with_outer_waters": {"about": "Each is from its own search, and as DFT left it. Their free energies are by ωB97M-V and the learned potential's vibrations, and are unsure by about 10 kJ/mol. ", "forms": [{"form": "[MoF(OH)₄(H₂O)]⁻", "spin": "triplet", "shape": "octahedral", "donors": {"F": 1, "H₂O": 1, "OH": 4}, "free_energy_kJ_per_mol": 0}, {"form": "[MoF(OH)₄]⁻", "spin": "triplet", "shape": "trigonal bipyramidal", "donors": {"F": 1, "OH": 4}, "free_energy_kJ_per_mol": 10}]}, "its_clusters_with_outer_waters": [{"hydrogen_bonds_given_to_the_outer_waters": 5, "hydrogen_bonds_taken_from_them": 7, "ωB97M-V_charge_on_them_e": -0.3, "B3LYP-D4_bonds_to_the_centre_Å": {"F": [2.059], "OH": [1.928, 1.959, 2.005, 2.072], "H₂O": [2.28]}, "ωB97M-V_chemical_potential_less_that_with_no_outer_waters_kJ_per_mol": -20.3}], "the_first_cluster's_B3LYP-D4_atoms_Å": "Mo 0.000 0.000 0.000; F -1.265 1.246 -1.042; O 1.825 0.834 -1.083; O 0.503 1.563 1.151; O -1.524 -0.672 0.972; O 0.042 -1.180 -1.564; O 1.287 -1.245 1.043; H 1.923 1.792 -0.980; H 1.941 0.651 -2.056; H 1.232 1.359 1.775; H -1.308 -1.366 1.634; H 0.760 -1.851 -1.548; H 1.790 -1.821 0.436; O -1.452 2.998 2.379; H -0.730 2.477 1.939; H -1.511 3.816 1.864; O 1.055 4.039 0.151; H 2.019 4.110 0.091; H 0.886 3.141 0.544; O 4.031 -1.398 -2.892; H 4.739 -0.941 -2.412; H 3.447 -0.678 -3.230; O 1.833 3.156 -4.053; H 1.110 3.223 -3.378; H 2.551 3.709 -3.709; O 2.207 0.472 -3.725; H 2.184 1.438 -3.934; H 1.318 0.125 -3.997; O 2.597 0.354 2.701; H 3.460 0.582 2.325; H 2.217 -0.334 2.080; O -0.329 -0.420 -4.133; H -0.804 0.438 -4.182; H -0.311 -0.679 -3.175; O -0.295 -2.544 2.725; H 0.400 -2.157 2.115; H -0.419 -3.456 2.422; O -1.553 2.115 -4.475; H -1.119 2.741 -3.866; H -1.312 2.426 -5.361; O -0.202 3.345 -2.214; H 0.266 3.757 -1.451; H -0.590 2.527 -1.813; O 2.356 -2.731 -1.189; H 3.012 -2.298 -1.793; H 2.463 -3.685 -1.322; O -3.454 1.093 1.860; H -2.833 0.409 1.519; H -2.853 1.841 2.069"}], "run_times": ["a search by a learned potential (OrbMol-v2, with a cheap continuum), with single points and forces by B3LYP-D4 in C-PCM water in PySCF, 3 runs (13 atoms): 148 to 217 s each on 8 vCPUs (AMD EPYC, Intel Xeon).", "relaxation of the likeliest forms by B3LYP-D4 in C-PCM water, in PySCF, 6 runs (10 to 13 atoms): 91 to 351 s each on 8 vCPUs (AMD EPYC).", "a search by a learned potential (OrbMol-v2, with a cheap continuum), with single points by B3LYP-D4 in C-PCM water in PySCF (3 atoms): 18 s on 8 vCPUs (AMD EPYC).", "relaxation of the likeliest forms by B3LYP-D4 in C-PCM water, in PySCF (3 atoms): 17 s on 4 vCPUs (AMD EPYC).", "vibrations by B3LYP-D4 in C-PCM water, in PySCF, 6 runs (2 to 10 atoms): 5 to 296 s each on 4 vCPUs (AMD EPYC, Intel Xeon).", "def2-TZVPD single points in PySCF, in four functionals in SMD water, and in ωB97M-V also in C-PCM and a vacuum, 14 runs (2 to 13 atoms): 5 to 414 s each on 4 vCPUs (AMD EPYC, Intel Xeon).", "vibrations by B3LYP-D4 in C-PCM water, in PySCF, 2 runs (13 atoms): 182 to 186 s each on 16 vCPUs (AMD EPYC).", "a search of outer waters by a learned potential (OrbMol-v2, with a cheap continuum), 3 runs (46 to 49 atoms): 512 to 1,025 s each on 32 vCPUs (AMD EPYC, Intel Xeon).", "relaxation with outer waters by B3LYP-D4 in C-PCM water, in PySCF, 6 runs (46 to 49 atoms): 735 to 1,349 s each on 16 vCPUs (AMD EPYC, Intel Xeon).", "a search of outer waters by a learned potential (OrbMol-v2, with a cheap continuum), with a closed-shell stand-in for the centre, 3 runs (46 to 49 atoms): 624 to 1,229 s each on 32 vCPUs (AMD EPYC, Intel Xeon).", "vibrations with outer waters by B3LYP-D4 in C-PCM water, in PySCF, 6 runs (49 atoms): 1,050 to 1,792 s each on 32 vCPUs (AMD EPYC, Intel Xeon).", "def2-TZVPD single points in PySCF, in three functionals in SMD water, 3 runs (46 to 49 atoms): 1,001 to 1,266 s each on 16 vCPUs (AMD EPYC).", "a search by a learned potential (OrbMol-v2, with a cheap continuum and a closed-shell stand-in for the centre), with single points and forces by B3LYP-D4 in C-PCM water in PySCF, 2 runs (13 atoms): 110 to 228 s each on 8 vCPUs (AMD EPYC, Intel Xeon).", "relaxation by B3LYP-D4 in C-PCM water, in PySCF (2 atoms): 17 s on 4 vCPUs (AMD EPYC)."]}